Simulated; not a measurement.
{"formula": "YHf2In4", "space_group": "I4/mmm", "property": "Bader charges", "method": {"name": "r²SCAN, with Bader's analysis of the density", "program": "our DFT code", "known_error": "In our tests on over 100 crystals, our DFT code's and VASP's mean charges of an element differed by 0.01 e in the median, and by about 0.3 e at most, in perchlorates, where our DFT code's match a calculation with all the electrons."}, "notes": ["A Bader charge is not an oxidation state: in a salt it's usually smaller, and in an alloy it also counts how the atoms share the space.", "Our own script averages the atoms' charges, and gives any maximum of the density on a bond between two like atoms of a non-metal or metalloid to those atoms.", "Electrons between the atoms, as in an electride, count as an atom's unless the density has a maximum there.", "The values leave out spin–orbit coupling."], "values": {"mean_charges_e": {"Y": 1.57, "Hf": 0.91, "In": -0.85}, "mean_basin_volumes_Å3": {"Y": 18.3, "Hf": 18.5, "In": 27.3}}, "structure": {"cell": {"a": 7.426, "c": 5.962}, "sites": [["Y", "2a", 0, 0, 0], ["Hf", "4d", 0, 0.5, 0.25], ["In", "8h", 0.2977, 0.2977, 0]], "relaxed_in": "r²SCAN", "starting_structure": "a calculated one, made by putting other elements into a structure from the Materials Project or the Crystallography Open Database and relaxing it with the learned potential PET-OMat"}, "ground_state": {"method": "r²SCAN", "program": "our DFT code", "energy_above_hull_meV_per_atom": 20, "magnetic_order": "none"}, "run_times": {"this_property": ["Our DFT code, r²SCAN single point with Bader charges (7 atoms, 9×9×9 k-mesh): 27 s on 4 vCPUs (AMD EPYC)."]}}